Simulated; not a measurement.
{"formula": "CdTe", "space_group": "F-43m", "property": "a dopant's or impurity's charge states, levels and formation energy", "of": {"defect": "interstitial Mn"}, "series": ["Guests between the atoms in CdTe (F-43m)", "Mn between the atoms in different crystals"], "results": {"r²SCAN+rVV10": {"method": {"name": "r²SCAN+rVV10 supercell at one k-point, searched from several starting structures in PBEsol, with more supplied afterwards, corrected for its size, and set against HSE06's band edges, with the energies of the states that are stable or nearly so from a larger supercell of 128 atoms", "program": "VASP 6.6.1 for the supercells and the alignment of the band edges, and our DFT code for the host's permittivities, gap in HSE06 and competing phases, with our own scripts for the search, the relaxations and the size correction", "known_error": "As it's run here, against 10 measured levels of interstitials (all in Si or Ge), this method was 0.08 eV off on average, or 7% of the gap (18% at worst), where guessing mid-gap is 27% off. Any that it didn't find in the gap (2) count as at its edge. That passed our mark. The tests of the method as it's run here weren't blind: the calculation, and our rules for which values count, were refined after results on those cases had been seen, though nothing was fitted to them. Formation energies were checked only for 8 interstitial 3d metals in Si, and were 0.43 eV (16%) from measured ones on average, and mostly too low.", "formation_energies": "They are VASP's, all lowered by 0.06 eV, which is our DFT code's difference from it on single points at a charge of +2, each with its own elements. That is because VASP's PAW files here are lighter."}, "values": {"host_band_gap_in_HSE06_eV": 1.57, "stable_charges": [2, 1, 0], "transition_levels": [{"charges": "+2/+1", "above_valence_band_eV": 1.15, "below_conduction_band_eV": 0.43}, {"charges": "+1/0", "above_valence_band_eV": 1.51, "below_conduction_band_eV": 0.06}], "formation_energy_with_fermi_level_at_valence_band_top_eV": {"+2": -0.88, "+1": 0.27, "0": 1.78}, "formation_energy_with_fermi_level_in_mid_gap_eV": 0.69, "growth_for_these_energies": {"favours_the_defect": "most", "chemical_potentials_from_elements_at_0_K_eV": {"Mn": -0.23}, "in_equilibrium_with": ["elemental Cd", "solid MnTe from our own calculations"]}, "unpaired_electrons": {"+2": 5, "+1": 4, "0": 5}, "capture_of_a_carrier": {"charge_before": 1, "captures": "hole", "zero_phonon_line_eV": 1.15, "relaxation_energy_eV": 0.85, "mean_phonon_energy_meV": null, "huang_rhys_factor": null, "classical_barrier_to_nonradiative_capture_eV": null, "emission_peak_if_radiative_eV": null, "emission_width_at_300_K_eV": null}}, "bader_charges": {"method": "Bader's partition of r²SCAN+rVV10's density in our DFT code, on VASP's structures and spins, in units of e. They are usually much smaller than formal charges.", "by_the_cell's_charge": {"+2": {"guest": 0.98, "nearest_neighbours": [{"element": "Cd", "count": 4, "mean_charge": 0.61, "in_the_perfect_crystal": 0.61}, {"element": "Te", "count": 4, "mean_charge": -0.7, "in_the_perfect_crystal": -0.61}]}, "+1": {"guest": 0.88, "nearest_neighbours": [{"element": "Cd", "count": 1, "mean_charge": 0.39, "in_the_perfect_crystal": 0.61}, {"element": "Te", "count": 4, "mean_charge": -0.66, "in_the_perfect_crystal": -0.61}]}, "0": {"guest": 0.9, "nearest_neighbours": [{"element": "Cd", "count": 1, "mean_charge": 0.08, "in_the_perfect_crystal": 0.61}, {"element": "Te", "count": 4, "mean_charge": -0.68, "in_the_perfect_crystal": -0.61}]}}}, "second_code": {"method": "Our DFT code repeated the stable states in r²SCAN+rVV10 as single points on VASP's structures and spins, with its own PAW files and its own energies of the elements. It then searched each for a lower electronic state, with the spin free and the atoms held. The structures, the band edges, any change in a larger supercell and any hydrogen-like estimate are taken from the first calculation, so those aren't checked.", "levels_above_valence_band": {"(+2/+1)": {"VASP_eV": 1.15, "dft_eV": 1.18, "difference_as_percent_of_the_gap": 1.8}, "(+1/0)": {"VASP_eV": 1.51, "dft_eV": 1.54, "difference_as_percent_of_the_gap": 1.3}}, "formation_energy_from_the_elements_in_mid_gap": {"VASP_eV": 0.53, "dft_eV": 0.47, "difference_as_percent": -11.9}, "search_by_charge": {"+2": "It found no state more than 0.05 eV lower.", "+1": "It found no state more than 0.05 eV lower.", "0": "It found no state more than 0.05 eV lower."}}}, "HSE06": {"method": {"name": "HSE06 supercell at one k-point, with the atoms relaxed from where r²SCAN+rVV10 left them after a search in PBEsol, and from the structures that were supplied afterwards, and corrected for its size, with r²SCAN+rVV10's changes of energy in a larger supercell of 128 atoms", "program": "Our DFT code, after the semilocal runs in VASP 6.6.1, with our own scripts for the search, the relaxations and the size correction", "known_error": "As it's run here, against 9 measured levels of interstitials (all in Si or Ge), this method was 0.13 eV off on average, or 12% of the gap (28% at worst), where guessing mid-gap is 26% off. Any that it didn't find in the gap (2) count as at its edge. That missed our pass mark, since it lacked over a fifth of the levels. It gave no value for 1 more. The tests of the method as it's run here weren't blind: the calculation, and our rules for which values count, were refined after results on those cases had been seen, though nothing was fitted to them."}, "values": {"host_band_gap_eV": 1.58, "stable_charges": [2, 1, 0], "transition_levels": [{"charges": "+2/+1", "above_valence_band_eV": 1.4, "below_conduction_band_eV": 0.18}, {"charges": "+1/0", "above_valence_band_eV": 1.54, "below_conduction_band_eV": 0.04}], "capture_of_a_carrier": {"charge_before": 1, "captures": "hole", "zero_phonon_line_eV": 1.4, "relaxation_energy_eV": 1.0, "mean_phonon_energy_meV": null, "huang_rhys_factor": null, "classical_barrier_to_nonradiative_capture_eV": null, "emission_peak_if_radiative_eV": null, "emission_width_at_300_K_eV": null}}}, "DD-RSH-CAM": {"method": {"name": "DD-RSH-CAM supercell at one k-point, with the atoms relaxed from where r²SCAN+rVV10 left them after a search in PBEsol, and from the structures that were supplied afterwards, and corrected for its size, with r²SCAN+rVV10's changes of energy in a larger supercell of 128 atoms", "program": "Our DFT code, after the semilocal runs in VASP 6.6.1, with our own scripts for the search, the relaxations and the size correction", "known_error": "As it's run here, against 9 measured levels of interstitials (all in Si or Ge), this method was 0.23 eV off on average, or 20% of the gap (54% at worst), and mostly too high, where guessing mid-gap is 26% off. Any that it didn't find in the gap (2) count as at its edge. That missed our pass mark, since it lacked over a fifth of the levels. It gave no value for 1 more. The tests of the method as it's run here weren't blind: the calculation, and our rules for which values count, were refined after results on those cases had been seen, though nothing was fitted to them."}, "values": {"host_band_gap_eV": 1.96, "stable_charges": [2, 1, 0], "transition_levels": [{"charges": "+2/+1", "above_valence_band_eV": 1.7, "below_conduction_band_eV": 0.26}, {"charges": "+1/0", "above_valence_band_eV": 1.74, "below_conduction_band_eV": 0.22}], "capture_of_a_carrier": {"charge_before": 1, "captures": "hole", "zero_phonon_line_eV": 1.7, "relaxation_energy_eV": 0.95, "mean_phonon_energy_meV": null, "huang_rhys_factor": null, "classical_barrier_to_nonradiative_capture_eV": null, "emission_peak_if_radiative_eV": 0.75, "emission_width_at_300_K_eV": null}}}}, "agreement": "The functionals r²SCAN+rVV10, HSE06 and DD-RSH-CAM agree that this defect can turn positive (a donor level), and that it is stable at a charge of +2, +1 and 0. A level counts here however deep it is, and needn't dope the crystal. Of the levels that can be compared, (+2/+1) differs most: r²SCAN+rVV10, HSE06 and DD-RSH-CAM put it 73%, 89% and 87% of the way up their gaps, and differ by 16% of the gap. These results aren't independent: they share the structures that were supplied, the hybrids otherwise start from r²SCAN+rVV10's structures and spins, or from each other's, and try no other charge, and r²SCAN+rVV10 takes HSE06's band edges.", "formation_energy_from_the_elements_in_mid_gap": {"about": "The guest comes from its element at 0 K, and any atom that it replaces returns to its own, so no compound limits their chemical potentials. The Fermi level is in the middle of HSE06's gap, and each method has its own lowest charge there. The elements have r²SCAN's structures and magnetic orders in each method, but for weak moments and moves worth under 0.05 eV, and any change that r²SCAN found in a larger supercell is added in each. Unless it's noted otherwise, the r²SCAN and rev-vdW-DF2 values are VASP's, shifted by our DFT code's difference from it on single points in r²SCAN. The HSE06 value comes from the same code and supercells as its levels, with no dispersion forces. The rev-vdW-DF2 value comes from single points in VASP on r²SCAN's structures and spins, at each charge within 0.5 eV of the lowest in r²SCAN. HSE06's and rev-vdW-DF2's formation energies haven't been checked against measurements. HSE06's value rests on elemental Mn, and a hybrid is poorly suited to a magnetic metal.", "r²SCAN+rVV10": {"program": "VASP, shifted towards our DFT code", "charge": 2, "energy_eV": 0.47}, "HSE06": {"program": "our DFT code", "charge": 2, "energy_eV": -0.17, "by_charge_with_fermi_level_at_valence_band_top_eV": {"+2": -1.74, "+1": -0.35, "0": 1.19}}, "rev-vdW-DF2": {"program": "VASP, shifted towards our DFT code", "charge": 2, "energy_eV": 1.19}, "agreement": {"on_the_sign": "they disagree", "spread_eV": 1.36, "spread_as_percent_of_the_mean_size": 223}}, "explaining_quantities": {"about": "These are for the first supercell, and the charges that came out stable, except those whose energy is only an estimate. Each functional relaxes from the last one's structure, and stops once it's predicted to gain under 8 meV more (16 in r²SCAN, after its first step), so distances may be a few hundredths of an Å off its own minimum, or still the last one's. One k-point can split bonds that should be equal, by as much as 6% for a soft centre in a narrow gap, and so a splitting of that size doesn't show a real distortion. A guest's move off its site may be false too. Orbitals are Kohn–Sham ones at the supercell's one k-point, which misses the band edges, and count from that functional's own valence-band top with no correction for the cell's charge, so they aren't transition levels. The nearest atoms needn't all be bonded.", "host_band_edges_on_r²SCAN+rVV10's_structure_with_the_mean_potentials_aligned": {"r²SCAN+rVV10": {"valence_band_top_eV": 0.0, "conduction_band_bottom_eV": 1.17}, "HSE06": {"valence_band_top_eV": -0.25, "conduction_band_bottom_eV": 1.32}}, "host_static_permittivity_in_r²SCAN_principal_values": [10.4, 10.4, 10.4], "r²SCAN+rVV10": {"moments_and_shares": "within VASP's atomic spheres", "by_charge": {"+2": {"nearest_atoms_Å": {"Te": [2.78, 2.78, 2.81, 2.81], "Cd": [3.38, 3.38, 3.39, 3.4, 3.4, 3.44]}, "largest_move_of_a_host_atom_Å": 0.22, "the_cell's_moment_μB": 5, "moment_on_the_guest_μB": 4.34, "highest_filled_orbital": {"eV": -0.11, "percent_on_the_guest": 2}, "lowest_empty_orbital": {"eV": 1.71, "percent_on_the_guest": 68}}, "+1": {"no_atom_moved_in_this_functional": true, "nearest_atoms_Å": {"Cd": [2.7], "Te": [2.73, 2.76, 2.77, 2.77]}, "largest_move_of_a_host_atom_Å": 2.93, "the_cell's_moment_μB": 4, "moment_on_the_guest_μB": 4.13, "highest_filled_orbital": {"eV": 0.52, "percent_on_the_guest": 27}, "lowest_empty_orbital": {"eV": 1.46, "percent_on_the_guest": 9}}, "0": {"no_atom_moved_in_this_functional": true, "nearest_atoms_Å": {"Cd": [2.71], "Te": [2.74, 2.78, 2.8, 2.8]}, "largest_move_of_a_host_atom_Å": 2.88, "the_cell's_moment_μB": 5, "moment_on_the_guest_μB": 4.22, "highest_filled_orbital": {"eV": 1.35, "percent_on_the_guest": 8}, "lowest_empty_orbital": {"eV": 2.02, "percent_on_the_guest": 13}}}}, "HSE06": {"moments_and_shares": "Hirshfeld's and Voronoi's, in our DFT code", "by_charge": {"+2": {"no_atom_moved_in_this_functional": true, "nearest_atoms_Å": {"Te": [2.78, 2.78, 2.81, 2.81], "Cd": [3.38, 3.38, 3.39, 3.4, 3.4, 3.44]}, "largest_move_of_a_host_atom_Å": 0.22, "the_cell's_moment_μB": 5, "moment_on_the_guest_μB": 4.55, "highest_filled_orbital": {"eV": -0.14, "percent_on_the_guest": 1}, "lowest_empty_orbital": {"eV": 2.32, "percent_on_the_guest": 14}}, "+1": {"nearest_atoms_Å": {"Cd": [2.74], "Te": [2.75, 2.78, 2.79, 2.79]}, "largest_move_of_a_host_atom_Å": 2.94, "the_cell's_moment_μB": 4, "moment_on_the_guest_μB": 4.41, "highest_filled_orbital": {"eV": 0.72, "percent_on_the_guest": 17}, "lowest_empty_orbital": {"eV": 1.87, "percent_on_the_guest": 4}}, "0": {"nearest_atoms_Å": {"Cd": [2.74], "Te": [2.76, 2.81, 2.83, 2.83]}, "largest_move_of_a_host_atom_Å": 2.89, "the_cell's_moment_μB": 5, "moment_on_the_guest_μB": 4.5, "highest_filled_orbital": {"eV": 1.48, "percent_on_the_guest": 3}, "lowest_empty_orbital": {"eV": 2.51, "percent_on_the_guest": 6}}}}, "DD-RSH-CAM": {"moments_and_shares": "Hirshfeld's and Voronoi's, in our DFT code", "by_charge": {"+2": {"nearest_atoms_Å": {"Te": [2.8, 2.8, 2.82, 2.82], "Cd": [3.4, 3.4, 3.4, 3.41, 3.41, 3.43]}, "largest_move_of_a_host_atom_Å": 0.21, "the_cell's_moment_μB": 5, "moment_on_the_guest_μB": 4.71, "highest_filled_orbital": {"eV": -0.16, "percent_on_the_guest": 0}, "lowest_empty_orbital": {"eV": 2.63, "percent_on_the_guest": 17}}, "+1": {"nearest_atoms_Å": {"Te": [2.77, 2.82, 2.83, 2.83], "Cd": [2.81]}, "largest_move_of_a_host_atom_Å": 2.95, "the_cell's_moment_μB": 4, "moment_on_the_guest_μB": 4.66, "highest_filled_orbital": {"eV": 0.97, "percent_on_the_guest": 10}, "lowest_empty_orbital": {"eV": 2.2, "percent_on_the_guest": 3}}, "0": {"nearest_atoms_Å": {"Cd": [2.78], "Te": [2.79, 2.85, 2.87, 2.87]}, "largest_move_of_a_host_atom_Å": 2.91, "the_cell's_moment_μB": 5, "moment_on_the_guest_μB": 4.72, "highest_filled_orbital": {"eV": 1.57, "percent_on_the_guest": 3}, "lowest_empty_orbital": {"eV": 2.95, "percent_on_the_guest": 3}}}}}, "structure": {"host": {"relaxed_in": "r²SCAN+rVV10", "relaxed_by": "our DFT code", "cell": {"a": 6.517}, "sites": [["Cd", "4a", 0, 0, 0], ["Te", "4c", 0.25, 0.25, 0.25]], "starting_structure": "a measured one from the Crystallography Open Database"}, "defect_in_r²SCAN+rVV10": {"supercell_vectors_Å": [[9.775, 0.0, -9.775], [0.0, 9.775, -9.775], [9.775, 9.775, 0.0]], "the_16_nearest_atoms_from_the_guest_by_charge_Å": {"+2": [["Te", -1.62, 1.58, 1.62], ["Te", 1.62, 1.59, -1.62], ["Te", 1.61, -1.65, 1.6], ["Te", -1.61, -1.65, -1.6], ["Cd", 0.0, 3.38, 0.01], ["Cd", 0.01, -0.02, -3.38], ["Cd", 0.0, -0.02, 3.39], ["Cd", 3.4, -0.02, -0.01], ["Cd", -3.4, -0.02, 0.01], ["Cd", 0.0, -3.44, 0.0], ["Te", 1.65, 4.86, 1.66], ["Te", -1.66, 4.86, -1.65], ["Te", -1.66, 1.6, -4.89], ["Te", 1.65, 1.61, 4.9], ["Te", 4.9, 1.61, 1.66], ["Te", -4.91, 1.6, -1.65]], "+1": [["Cd", -1.55, -1.58, -1.55], ["Te", 1.57, 1.6, 1.56], ["Te", -1.49, 1.79, -1.48], ["Te", 1.77, -1.48, -1.53], ["Te", -1.53, -1.48, 1.77], ["Cd", -3.23, 0.36, -3.23], ["Cd", 0.12, -3.11, 3.41], ["Cd", 3.26, 0.12, 3.26], ["Cd", 3.41, -3.11, 0.12], ["Cd", 0.36, -3.22, -3.29], ["Cd", -3.3, -3.23, 0.35], ["Cd", 3.26, 3.3, 0.07], ["Cd", 0.07, 3.29, 3.26], ["Cd", 3.41, 0.19, -3.16], ["Cd", -3.17, 0.19, 3.41], ["Cd", 0.14, 3.44, -3.15]], "0": [["Cd", -1.55, -1.59, -1.56], ["Te", 1.58, 1.59, 1.58], ["Te", -1.51, 1.79, -1.5], ["Te", 1.77, -1.5, -1.57], ["Te", -1.57, -1.5, 1.77], ["Cd", -3.19, 0.21, -3.2], ["Cd", 0.07, -3.13, 3.37], ["Cd", 3.37, -3.13, 0.07], ["Cd", -3.28, -3.22, 0.24], ["Cd", 0.25, -3.23, -3.29], ["Cd", 0.07, 3.28, 3.26], ["Cd", 3.25, 3.29, 0.07], ["Cd", 3.27, 0.11, 3.27], ["Cd", 0.1, 3.4, -3.17], ["Cd", 3.38, 0.15, -3.2], ["Cd", -3.18, 3.4, 0.1]]}}}, "notes": {"on all the methods": ["Charges from +3 to −1 were calculated, in a supercell of 54 atoms whose images lie 13.8 Å apart. There, at one mean-value k-point, away from Γ, VASP relaxed 89 defect structures with PBEsol, and then, with r²SCAN+rVV10, the best at each charge that the defect held. A relaxation stops, often at its first step in the second functional, once it is predicted to gain under 4 meV more in the first or 8 meV in the second (16 after its first step), and that gain is counted. One that runs out of steps may have up to 50 meV left. The size correction (after Kumagai and Oba) uses a static permittivity of 10.4. Of the structures in PBEsol, 48 began from random places, at charges of +2 and +1. An earlier best structure at each such charge was also relaxed further in PBEsol, towards a tolerance of 0.2 meV. Where PBEsol left other forms near the best there, the lowest few were relaxed in r²SCAN+rVV10 too. Last, four in PBEsol began from the best structure of a nearby charge. That stage, with its finds carried to nearby charges, lowered the first supercell's own state by 0.13 eV at +1. After all that, two more structures were supplied, since other runs of ours suggested a lower state or a further stable charge. At +1 and 0 there were two that we had reached by relaxations, at this charge or others, from a starting structure with the guest in a host atom's place and that atom beside it. Each was relaxed in r²SCAN+rVV10 in the first supercell and, if it was sound there, in the larger one, which decides. That lowered r²SCAN+rVV10's own state by 0.34 eV at +1 and 1.10 eV at 0. Each form that we had reached so was also tried in PBEsol at any nearby charge where it seemed promising, and only the best were supplied.", "But for what was supplied, only its likeliest places and some random ones were calculated, so a lower one may have been missed.", "A guest that takes a host atom's site, and leaves that atom between the others, can count as this defect too, but the search often misses such forms. The values aren't compared with those of the two as separate defects, which may cost less.", "At a charge of +1 and 0 it has in effect taken one Cd's site in the first supercell, so the atom without a site is the host's.", "Only the nearest neighbours are listed, so longer bonds may be left out.", "Every value leaves out spin–orbit coupling, which in r²SCAN+rVV10 narrows the host's gap by 0.26 eV (22%).", "The host was relaxed with its symmetry kept. On a coarser k-mesh that both codes took, VASP's gap with the supercell's PAW files differs from our DFT code's in HSE06 by −0.092 eV (−5.8%), and in DD-RSH-CAM by −0.060 eV (−3.1%). The conduction-band bottom is set by our DFT code's gap, so depths below it from VASP's cells would change by as much against VASP's own.", "DD-RSH-CAM's share of exact exchange comes from the electronic permittivity in r²SCAN, and wasn't made self-consistent. Fitted to the screening in the random-phase approximation on r²SCAN's bands, its inverse range is 1.14 Å⁻¹.", "The search can still miss a lower structure. In 91 settled defects of a random sample, twelve further random starting structures at each charge that they held lowered the least energy at some Fermi level by over 0.1 eV in 11, in r²SCAN's first supercell. The median of those falls was 0.4 eV (17% of the gap), and the largest 1.9 eV. Counting unstable charges too, 27 of 424 states fell by over 0.1 eV. This record's search had one more round than was tested there, and how often that still misses a structure wasn't measured.", "At a charge of +1, the search's last stage replaced its earlier state, for a gain of under 0.5 eV. That earlier state could still be the lower in a larger supercell or a hybrid.", "These energies rest on one k-point, even in the larger supercell. ", "To scale any error here, 0.1 eV is 6.3% of this crystal's gap in HSE06. The tests and other runs of ours that the methods' notes cite mostly used earlier builds of the programs."], "on r²SCAN+rVV10": ["Aligned by the mean electrostatic potential, HSE06's valence-band top lies 0.25 eV below r²SCAN+rVV10's, and its conduction-band bottom 0.15 eV above r²SCAN+rVV10's, whose gap is 1.17 eV with the supercell's settings. Unless it is said below, a deep level stays put while those edges move, so its depth changes by that edge's shift.", "With r²SCAN+rVV10, VASP also relaxed the states that are stable or nearly so in a larger supercell, of 128 atoms whose images lie 18.4 Å apart, and corrected them likewise. That changed their energies by −0.02 eV at +2, +0.04 eV at +1 and +0.01 eV at 0. Relaxations with four k-points were also run there, but one of them didn't finish, moved the far atoms too or let a carrier into a band, so these energies are the one k-point's. The results include those changes, while the structures and the relaxation that follows a capture are the first cell's. Any other charge takes the change of the nearest one that was repeated. Counting from the valence-band top, the first cell alone gave (+2/+1) at 1.10 eV; (+1/0) at 1.54 eV.", "At a charge of +2, with five unpaired electrons and 96% of the atoms' spin on one Mn, it has 4 Te at 2.80 Å and 4 Cd at 3.39 Å. At a charge of +1, with four unpaired electrons and 93% of the atoms' spin on one Mn, it has 1 Cd at 2.70 Å and 4 Te at 2.73 to 2.77 Å, and one Cd atom has moved 2.9 Å away from it. At a charge of 0, with five unpaired electrons and 94% of the atoms' spin on one Mn, it has 1 Cd at 2.71 Å and 4 Te at 2.74 to 2.80 Å, and one Cd atom has moved 2.9 Å away from it.", "From its element at 0 K, whatever else that would form, it costs 0.23 eV less.", "At a charge of +1 the defect can capture a hole from the valence-band top, which frees 1.15 eV. The atoms then rearrange, by 39.8 amu^½ Å in mass-weighted distance, and give 0.85 eV to phonons, so the emission peaks at 0.30 eV. Of that relaxation, 0.05 eV is the correction for the cell's size, mostly for the ions' polarisation beyond it. The motion and its forces are only those within the cell. An atom moves by 1.5 Å or more, even to the nearest copy of the final structure. Any error in HSE06's gap passes into these energies. So this capture's relaxation may include a step from one well to another, which one pair of parabolas doesn't describe, and no phonon energy, Huang–Rhys factor, barrier or width is given. This isn't the light of a transition within Mn's own d or f shells, which wasn't calculated. By these energies so much of what the capture frees goes to phonons that it would hardly give light, so its peak is only for information. In our tests of an earlier version of this method in GaN, emission peaks were 0.15 to 0.9 eV too low, or 4 to 26% of its gap. This capture's relaxation rests on one k-point in the first supercell, and has no usable check on more. The guest has a host atom's site at a charge of +1 but not at +2, so the zero-phonon line and any relaxation energy include that rearrangement, which a capture may not bring about.", "Where Mn has a partly filled d or f shell, its levels are less sure, since r²SCAN misplaces such a shell.", "With the Fermi level less than 0.44 eV above the valence-band top its energy is below zero, so it would form until it had pushed the Fermi level back.", "The chemical potentials rest on energies at 0 K in r²SCAN+rVV10, by our DFT code, of the elements, the host and any competing phases, each relaxed within its symmetry and searched for lower magnetic states in small cells. Those phases were picked from lists of known and predicted crystals by earlier calculations and learned potentials' estimates, so one may have been missed. Unmeasured cells that seem to be only the host with a little of the guest weren't counted."], "on HSE06": ["Our DFT code then relaxed the perfect cell and five of the defect's structures in HSE06, on the same lattice but without dispersion forces. The perfect cell's atoms hardly moved. The valence-band top is the perfect cell's highest level, moved by HSE06's step from its k-point to the true top, and the gap of 1.6 eV is HSE06's by our DFT code.", "At each structure's end our DFT code searched for a lower electronic state, with the net spin free. The atoms were held in that search, so it can miss a state that is lower only once they have moved. For the states that count it found none more than 0.03 eV lower.", "Last, this hybrid relaxed the defect straight from each supplied structure. At +1 and 0 that gave the state that counts, whose gain on relaxing is from there.", "With r²SCAN+rVV10, VASP also relaxed the states that are stable or nearly so in a larger supercell, of 128 atoms whose images lie 18.4 Å apart, and corrected them likewise. That changed their energies by −0.02 eV at +2, +0.04 eV at +1 and +0.01 eV at 0. Relaxations with four k-points were also run there, but one of them didn't finish, moved the far atoms too or let a carrier into a band, so these energies are the one k-point's. HSE06 wasn't run in that cell, and its energies at those charges are given the same changes. Any other charge takes the change of the nearest one that was repeated.", "As the Fermi level rises through the gap, the defect's charge goes from +2 to +1, then 0. (+2/+1) lies 1.40 eV above the valence-band top and 0.18 eV below the conduction-band bottom. (+1/0) lies 1.54 eV above the valence-band top and 0.04 eV below the conduction-band bottom. No negative state was found to be stable in the gap.", "Counting from the valence-band top, the study from r²SCAN+rVV10's energies, in the same gap, has (+2/+1) at 1.15 eV; (+1/0) at 1.51 eV.", "At a charge of +2, with five unpaired electrons and 91% of the atoms' spin on one Mn, it has 4 Te at 2.80 Å and 4 Cd at 3.39 Å. At a charge of +1, with four unpaired electrons and 89% of the atoms' spin on one Mn, it has 1 Cd at 2.74 Å and 4 Te at 2.75 to 2.79 Å, and one Cd atom has moved 2.9 Å away from it. At a charge of 0, with five unpaired electrons and 90% of the atoms' spin on one Mn, it has 1 Cd at 2.74 Å and 4 Te at 2.76 to 2.83 Å, and one Cd atom has moved 2.9 Å away from it.", "The defect's own relaxation in HSE06 gained 0.00 eV at +2, 0.01 eV at +1 and 0.01 eV at 0.", "At a charge of +1 the defect can capture a hole from the valence-band top, which frees 1.40 eV. The atoms then rearrange, by 39.7 amu^½ Å in mass-weighted distance, and give 1.00 eV to phonons, so the emission peaks at 0.40 eV. Of that relaxation, 0.05 eV is the correction for the cell's size, mostly for the ions' polarisation beyond it. The motion and its forces are only those within the cell. An atom moves by 1.5 Å or more, even to the nearest copy of the final structure. Any error in HSE06's gap passes into these energies. So this capture's relaxation may include a step from one well to another, which one pair of parabolas doesn't describe, and no phonon energy, Huang–Rhys factor, barrier or width is given. This isn't the light of a transition within Mn's own d or f shells, which wasn't calculated. By these energies so much of what the capture frees goes to phonons that it would hardly give light, so its peak is only for information. This hybrid's light, as it's calculated here, wasn't checked against measurement. This capture's relaxation rests on one k-point in the first supercell, and has no usable check on more. The guest has a host atom's site at a charge of +1 but not at +2, so the zero-phonon line and any relaxation energy include that rearrangement, which a capture may not bring about.", "Where Mn has a partly filled d or f shell, its levels are less sure, since its starting structures and spins come mostly from semilocal functionals, and a hybrid too can misplace such a shell.", "The charge +1 is stable by only 0.07 eV, which is within this method's error, so it may not be stable at all."], "on DD-RSH-CAM": ["Our DFT code then relaxed the perfect cell and five of the defect's structures in DD-RSH-CAM, on the same lattice but without dispersion forces. The perfect cell's atoms hardly moved. The valence-band top is the perfect cell's highest level, moved by DD-RSH-CAM's step from its k-point to the true top, and the gap of 2.0 eV is DD-RSH-CAM's by our DFT code. DD-RSH-CAM's share of exact exchange falls from 100% at short range to 13% at long range, which is the inverse of the crystal's electronic permittivity, and is half way between at 0.4 Å.", "At each structure's end our DFT code searched for a lower electronic state, with the net spin free. The atoms were held in that search, so it can miss a state that is lower only once they have moved. For the states that count it found none more than 0.03 eV lower.", "Last, this hybrid relaxed the defect straight from each supplied structure. At +1 and 0 that gave the state that counts, whose gain on relaxing is from there.", "With r²SCAN+rVV10, VASP also relaxed the states that are stable or nearly so in a larger supercell, of 128 atoms whose images lie 18.4 Å apart, and corrected them likewise. That changed their energies by −0.02 eV at +2, +0.04 eV at +1 and +0.01 eV at 0. Relaxations with four k-points were also run there, but one of them didn't finish, moved the far atoms too or let a carrier into a band, so these energies are the one k-point's. DD-RSH-CAM wasn't run in that cell, and its energies at those charges are given the same changes. Any other charge takes the change of the nearest one that was repeated.", "As the Fermi level rises through the gap, the defect's charge goes from +2 to +1, then 0. (+2/+1) lies 1.70 eV above the valence-band top and 0.26 eV below the conduction-band bottom. (+1/0) lies 1.74 eV above the valence-band top and 0.22 eV below the conduction-band bottom. No negative state was found to be stable in the gap.", "Counting from the valence-band top, the study from r²SCAN+rVV10's energies, in HSE06's gap of 1.6 eV, has (+2/+1) at 1.15 eV; (+1/0) at 1.51 eV. That puts (+2/+1) 0.43 eV and (+1/0) 0.06 eV below HSE06's conduction-band bottom.", "At a charge of +2, with five unpaired electrons and 94% of the atoms' spin on one Mn, it has 4 Te at 2.81 Å and 5 Cd at 3.40 Å. At a charge of +1, with four unpaired electrons and 87% of the atoms' spin on one Mn, it has 4 Te at 2.77 to 2.83 Å and 1 Cd at 2.81 Å, and one Cd atom has moved 3.0 Å away from it. At a charge of 0, with five unpaired electrons and 94% of the atoms' spin on one Mn, it has 1 Cd at 2.78 Å and 4 Te at 2.79 to 2.87 Å, and one Cd atom has moved 2.9 Å away from it.", "The defect's own relaxation in DD-RSH-CAM gained 0.01 eV at +2, 0.07 eV at +1 and 0.05 eV at 0.", "At a charge of +1 the defect can capture a hole from the valence-band top, which frees 1.70 eV. The atoms then rearrange, by 39.6 amu^½ Å in mass-weighted distance, and give 0.95 eV to phonons, so the emission peaks at 0.75 eV. Of that relaxation, 0.04 eV is the correction for the cell's size, mostly for the ions' polarisation beyond it. The motion and its forces are only those within the cell. An atom moves by 1.5 Å or more, even to the nearest copy of the final structure. Any error in DD-RSH-CAM's gap passes into these energies. So this capture's relaxation may include a step from one well to another, which one pair of parabolas doesn't describe, and no phonon energy, Huang–Rhys factor, barrier or width is given. This isn't the light of a transition within Mn's own d or f shells, which wasn't calculated. This hybrid's light, as it's calculated here, wasn't checked against measurement. This capture's relaxation rests on one k-point in the first supercell, and has no usable check on more. The guest has a host atom's site at a charge of +1 but not at +2, so the zero-phonon line and any relaxation energy include that rearrangement, which a capture may not bring about.", "Where Mn has a partly filled d or f shell, its levels are less sure, since its starting structures and spins come mostly from semilocal functionals, and a hybrid too can misplace such a shell.", "The charge +1 is stable by only 0.02 eV, which is within this method's error, so it may not be stable at all."]}, "run_times": ["HSE06 single point, with a search for lower states, in our DFT code (54 atoms): 858 s on 8 vCPUs (Intel Xeon).", "HSE06 relaxation, with a search for lower states, in our DFT code, 4 runs (54 to 55 atoms): 650 to 1,773 s each on 8 vCPUs (AMD EPYC, Intel Xeon).", "HSE06 band edges of the host in our DFT code (2 atoms): 6 s on 16 vCPUs (AMD EPYC).", "DD-RSH-CAM single point, with a search for lower states, in our DFT code (54 atoms): 1,058 s on 8 vCPUs (Intel Xeon).", "DD-RSH-CAM relaxation, with a search for lower states, in our DFT code, 4 runs (54 to 55 atoms): 433 to 4,266 s each on 8 vCPUs (AMD EPYC, Intel Xeon).", "DD-RSH-CAM band edges of the host in our DFT code (2 atoms): 8 s on 16 vCPUs (AMD EPYC).", "HSE06 relaxation, with a search for lower states, in our DFT code, 3 runs (55 atoms): 24 to 26 s each on one H100.", "HSE06 single point, with a search for lower states, in our DFT code (55 atoms): 16 s on one H100.", "DD-RSH-CAM relaxation, with a search for lower states, in our DFT code, 3 runs (55 atoms): 35 to 40 s each on one H100.", "DD-RSH-CAM single point, with a search for lower states, in our DFT code (55 atoms): 26 s on one H100.", "HSE06 single point of a reference in our DFT code (29 atoms): 716 s on 8 vCPUs (AMD EPYC).", "r²SCAN+rVV10 single point, with a search for lower states, in our DFT code, 4 runs (54 to 55 atoms): 197 to 421 s each on 8 vCPUs (AMD EPYC, AMD EPYC 9755, Intel Xeon).", "r²SCAN+rVV10 single point of a reference in our DFT code (29 atoms): 79 s on 8 vCPUs (AMD EPYC)."]}